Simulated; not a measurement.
{"formula": "Y6NiBr10", "space_group": "P-1", "property": "Seebeck coefficient against doping and temperature", "of": {"carriers": "holes"}, "method": {"name": "Boltzmann equation at a constant relaxation time, on r²SCAN's bands with spin–orbit coupling and without rVV10", "program": "The DFT code and BoltzTraP2 26.3.1", "known_error": "In our tests on 18 doped crystals with gaps under 1 eV in r²SCAN, it missed 76 measured coefficients by 24 μV/K in the median, and nine in ten by under 100. Our checks add no k-points between the lines that a note describes, so a value can occasionally be off by several times what they show, above all where many bands cross near an edge, as in a supercell."}, "notes": ["The undoped values hang on the gap, and the coefficient above all on the assumption that electrons and holes have the same relaxation time. At 300 K they hold only for a perfect crystal, since a real one's defects can outnumber so few carriers.", "Each mass is that of one parabolic band with as many holes and the same conductivity or Seebeck coefficient. Those are of the holes alone, and count the undoped crystal's own among them.", "The values without an axis are for grains of all orientations side by side. In so low a symmetry the axes are the conductivity's principal ones, which are found anew at each doping and temperature.", "While one sign of carrier conducts, the coefficient depends on how the relaxation time changes with energy, and not on its length. The second set of values has scattering in proportion to the density of states, which in doped crystals missed measurements by more, nearly always falling short, and sometimes had the wrong sign.", "The highest power factor is sought among the dopings of 10¹⁷ to 10²¹ per cm³ that give the coefficient the carriers' own sign, and leave the Fermi level within 0.5 eV of the gap.", "Doping only moves the Fermi level in the static crystal's bands, which is crude at 10²¹ per cm³. Phonon drag and polarons are left out, and whether the crystal can be so doped or so heated isn't calculated."], "caution": "Some of these results are doubtful; see the notes after them.", "structure": {"cell": {"a": 7.186, "b": 8.978, "c": 8.983, "alpha": 108.51, "beta": 97.21, "gamma": 105.97}, "sites": [["Y", "2i", 0.0253, 0.6999, 0.9053], ["Y", "2i", 0.1215, 0.0418, 0.7513], ["Y", "2i", 0.3638, 0.1378, 0.1791], ["Ni", "1a", 0, 0, 0], ["Br", "2i", 0.0887, 0.3715, 0.8194], ["Br", "2i", 0.2064, 0.7315, 0.6402], ["Br", "2i", 0.2662, 0.0862, 0.4654], ["Br", "2i", 0.3684, 0.4676, 0.2777], ["Br", "2i", 0.4493, 0.8165, 0.0892]], "relaxed_in": "r²SCAN+rVV10", "starting_structure": "a calculated one from the Materials Project"}, "values": {"net_doping_per_cm3": [1e+18, 1e+19, 1e+20, 1e+21], "seebeck_coefficient_microvolt_per_K": {"300 K": [602, 405, 213, 59], "600 K": [18, 463, 291, 107], "900 K": [-248, -125, 286, 141]}, "seebeck_coefficient_with_scattering_by_density_of_states_microvolt_per_K": {"300 K": [541, 344, 159, 0], "600 K": [-171, 388, 234, 48], "900 K": [-286, -213, 212, 91]}, "seebeck_coefficient_by_axis_microvolt_per_K": {"best conducting": {"300 K": [596, 398, 204, 50], "600 K": [206, 463, 278, 97], "900 K": [-234, -23, 295, 133]}, "second": {"300 K": [595, 397, 205, 84], "600 K": [-163, 454, 304, 132], "900 K": [-265, -227, 282, 160]}, "third": {"300 K": [672, 476, 300, 50], "600 K": [-113, 478, 322, 98], "900 K": [-245, -158, 264, 130]}}, "conductivity_over_relaxation_time_1e18_per_ohm_m_s": {"300 K": [0.017, 0.17, 1.6, 11], "600 K": [0.03, 0.11, 1.0, 7.4], "900 K": [0.36, 0.32, 0.72, 5.3]}, "conductivity_over_relaxation_time_by_axis_1e18_per_ohm_m_s": {"best conducting": {"300 K": [0.033, 0.33, 3.2, 18], "600 K": [0.041, 0.2, 1.9, 12], "900 K": [0.45, 0.41, 1.2, 8.7]}, "second": {"300 K": [0.013, 0.13, 1.2, 9.2], "600 K": [0.03, 0.084, 0.79, 6.4], "900 K": [0.42, 0.35, 0.61, 4.8]}, "third": {"300 K": [0.0043, 0.043, 0.44, 4.9], "600 K": [0.017, 0.049, 0.46, 3.4], "900 K": [0.22, 0.19, 0.35, 2.4]}}, "undoped_seebeck_coefficient_microvolt_per_K": {"300 K": -381, "600 K": -296, "900 K": -259}, "undoped_seebeck_coefficient_with_scattering_by_density_of_states_microvolt_per_K": {"300 K": -707, "600 K": -385, "900 K": -292}, "undoped_seebeck_coefficient_by_axis_microvolt_per_K": {"best conducting": {"300 K": -514, "600 K": -295, "900 K": -261}, "second": {"300 K": null, "600 K": -292, "900 K": -260}, "third": {"300 K": -367, "600 K": -306, "900 K": -253}}, "undoped_conductivity_over_relaxation_time_1e18_per_ohm_m_s": {"300 K": 4e-05, "600 K": 0.033, "900 K": 0.37}, "undoped_conductivity_over_relaxation_time_by_axis_1e18_per_ohm_m_s": {"best conducting": {"300 K": 5.1e-05, "600 K": 0.041, "900 K": 0.46}, "second": {"300 K": 4.4e-05, "600 K": 0.037, "900 K": 0.43}, "third": {"300 K": 2.6e-05, "600 K": 0.021, "900 K": 0.22}}, "undoped_carriers_of_each_sign_per_cm3": {"300 K": 780000000000000.0, "600 K": 8.4e+17, "900 K": 1.2e+19}, "fermi_level_below_the_valence_band_top_eV": {"300 K": [-0.12, -0.06, 0.01, 0.12], "600 K": [-0.28, -0.18, -0.06, 0.08], "900 K": [-0.32, -0.29, -0.16, 0.04]}, "conductivity_mass_in_electron_masses": {"300 K": [1.7, 1.7, 1.8, 2.6], "600 K": [2.6, 2.6, 2.7, 3.8], "900 K": [4.1, 4.1, 4.2, 5.3]}, "seebeck_mass_in_electron_masses": {"300 K": [2.3, 2.3, 2.3, 2.0], "600 K": [2.2, 2.2, 2.2, 2.0], "900 K": [2.1, 2.1, 2.1, 1.9]}, "highest_power_factor_over_relaxation_time_1e10_W_per_m_K2_s": {"300 K": 7.9, "600 K": 12, "900 K": 12}, "doping_at_that_power_factor_per_cm3": {"300 K": 2e+20, "600 K": 4e+20, "900 K": 6e+20}, "seebeck_coefficient_at_that_power_factor_microvolt_per_K": {"300 K": 161, "600 K": 187, "900 K": 187}, "gap_of_these_bands_eV": 0.58}, "ground_state": {"method": "r²SCAN+rVV10", "program": "dft", "energy_above_hull_meV_per_atom": 0, "magnetic_order": "none"}, "notes_on_the_results": {"notes": ["The undoped crystal's own electrons and holes change the coefficient by 10 μV/K or more up to 10¹⁹ per cm³ at 600 K and up to 10²⁰ at 900 K, and the second set's often at heavier doping and lower temperature too. Those values, of which some even have their sign reversed, hang on the gap, and on giving electrons and holes the same relaxation time. r²SCAN usually makes a gap too narrow. HSE06 gives these bands a gap of 0.86 eV.", "The bands have a gap of 0.58 eV, against a gap of 0.58 eV without spin–orbit coupling.", "Within 0.3 eV of their top, the valence bands have maxima at the zone-boundary point k = (0.5, 0, 0) (one valley), at the zone-boundary point k = (0.5, 0, 0) (one valley, 0.19 eV lower) and at the zone-boundary point k = (0, 0, 0.5) (one valley, 0.20 eV lower). Here k is in the reciprocal axes of the conventional cell. Valleys with a barrier of under 15 meV between them count as one. Where two bands cross, the interpolation can make the crossing look like a valley.", "The sums count the calculated bands' states within 1.2 eV of the band edges, with BoltzTraP2's limit on the Fermi function's argument (fd._FD_XMAX) set to 60. For the second set, our script finds the mean squared velocity at each energy in bins of 0.005 meV, on up to eight randomly shifted k-meshes.", "BoltzTraP2 interpolated the bands from 852 k-points that symmetry leaves distinct, and misses further points near the edges by about 1 meV. The crystal's lattice planes lie up to 8.3 Å apart, so each k-point near a band edge was put on a line of 16 across the zone, at right angles to those planes. As a check, the sums were repeated with lines of half as many, and with a Fourier series that is smoother from one line to the next, each time with other random shifts. That changes the given tables of Seebeck coefficients and conductivities by 5% or less, with a coefficient's size taken as at least 86 μV/K and at most 500. Any that it changes by over 5%, or doesn't give, is null, as is an axis's coefficient wherever its conductivity is. So is any mass or power factor that rests on one, or itself changes by over 10%, or whose best doping isn't settled.", "The remaining notes are on the crystal's structure and ground state.", "At its size, the gap in r²SCAN+rVV10 is typically 20 to 40% too narrow, by our tests, and can be under half the real one."]}, "run_times": {"this_property": ["r²SCAN single point, 2 runs (17 atoms): 11 s (36 k-points) and 15 s (96 k-points) on 16 vCPUs (AMD EPYC).", "r²SCAN single point with band energies, 3 runs (17 atoms, 48 k-points): from 11 s (bands at 15 k-points) to 25 s (bands at 155 k-points) on 16 vCPUs (AMD EPYC), summing to 54 s.", "r²SCAN+SOC single point with band energies, 4 runs (17 atoms, 36 k-points): from 47 s (bands at 34 k-points) to 2.9 min (bands at 150 k-points) on 16 vCPUs (Intel Xeon), summing to 6.8 min.", "r²SCAN+SOC single point with band energies, 3 runs (17 atoms, 36 k-points): from 2.1 min (bands at 171 k-points) to 2.5 min (bands at 172 k-points) on 16 vCPUs (Intel Xeon), summing to 7.1 min.", "BoltzTraP2, band interpolation and Boltzmann transport, 3 runs (17 atoms, 7 bands): from 8 s (532 irreducible k-points) to 11 s (852 irreducible k-points) on 4 vCPUs (AMD EPYC), summing to 28 s.", "BoltzTraP2, band interpolation and search for valleys (17 atoms, 7 bands, 343 irreducible k-points): 3 s on 4 vCPUs (Intel Xeon).", "Together these used 4.1 vCPU-hours."]}}